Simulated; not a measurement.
{"formula": "TaNb12Al3", "space_group": "Pmmm", "property": "orbital make-up of the electronic states", "method": {"name": "r²SCAN, with Löwdin's projections of the states", "program": "our DFT code", "known_error": "In our tests on 61 crystals, our DFT code and VASP agreed within 0.05 eV on a centre and 1 point on a share nine times in ten, but another choice of orbitals often changes a share by 10 to 60% of itself, and typically moves a centre by 0.1 eV, or by 0.3 for an early metal's d and 0.7 for a metal's p."}, "notes": ["Our DFT code projects the states on free atoms' orbitals, made orthogonal by Löwdin's method, and our own script averages over energy, so counts and shares are approximate.", "A shell's centre is the mean energy of the middle 80% of its filled states, over all its element's atoms, and its marks are the means around their 10% and 90% points. Its count includes its share of the bonds, so a formally empty shell has one too.", "Energies are from the Fermi level, and states are counted down to −17 eV. A shell may have gaps between its marks, so its centre is a mean and needn't be a level. Weight in a distant band can pull a mark far out, and the centre too.", "Densities of states are of both spins, and are converged to about 5%, except beside narrow peaks and in dips. Those at the Fermi level are averaged over about 0.1 eV, so beside a steep edge they take in its tail.", "The rest of the states lies in shells that aren't named, such as most elements' outer s, or in no orbital, as between the atoms. Most metals' empty p shells aren't projected on, so their neighbours' counts and shares take in part of that weight.", "These states are calculated without spin–orbit coupling, which would split Ta 5d."], "values": {"filled_shells": {"Ta 5d": {"electrons_per_atom": 3.9, "centre_eV": -1.83, "lower_mark_eV": -3.4, "upper_mark_eV": -0.4}, "Nb 4d": {"electrons_per_atom": 4.3, "centre_eV": -1.81, "lower_mark_eV": -3.7, "upper_mark_eV": -0.4}, "Al 3p": {"electrons_per_atom": 2.3, "centre_eV": -2.41, "lower_mark_eV": -4.1, "upper_mark_eV": -0.7}}, "states_at_the_fermi_level_per_eV_per_atom": 1.08, "mean_states_per_eV_per_atom_in_ranges_from_the_fermi_level": {"−1.5 to 0 eV": 1.11, "−0.3 to 0 eV": 1.14, "0 to 0.3 eV": 1.01, "0 to 1.5 eV": 0.65}, "shares_at_the_fermi_level_percent": {"Nb 4d": 81, "Al 3p": 5, "Ta 5d": 4, "the rest": 10}, "states_at_the_fermi_level_per_eV_per_atom_of_its_element": {"Ta 5d": 0.73, "Nb 4d": 1.16, "Al 3p": 0.31}}, "structure": {"cell": {"a": 5.185, "b": 5.245, "c": 10.383}, "sites": [["Ta", "1a", 0, 0, 0], ["Nb", "2k", 0.2485, 0.5, 0], ["Nb", "2l", 0.2408, 0.5, 0.5], ["Nb", "2s", 0.5, 0, 0.1268], ["Nb", "2s", 0.5, 0, 0.3766], ["Nb", "4u", 0, 0.2465, 0.2524], ["Al", "1c", 0, 0, 0.5], ["Al", "2t", 0.5, 0.5, 0.2513]], "relaxed_in": "r²SCAN", "starting_structure": "a calculated one from the Alexandria database"}, "ground_state": {"method": "r²SCAN", "program": "our DFT code", "energy_above_hull_meV_per_atom": 7, "magnetic_order": "none"}, "notes_on_the_results": {"notes": ["Within 1.5 eV of the Fermi level the density of states, per eV and atom and averaged over about 0.1 eV, is highest (1.27) at −0.90 eV. It stays above half of that from −2.48 to +0.38 eV, which reaches beyond those 1.5 eV. Within 1.5 eV of the Fermi level it is lowest (0.48) at +0.65 eV."]}, "run_times": {"this_property": ["Our DFT code, r²SCAN single point with density of states (16 atoms, 196 k-points, 1,183-point k-mesh for the density of states): 45 s on 16 vCPUs (AMD EPYC)."]}}